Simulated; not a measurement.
{"material": "I4/mcm Ni₂B(110) on Pm-3m RuAl(100)", "family": "joints between two conductors", "design": {"substrate": "RuAl", "film": "Ni2B", "fit": 1}, "method": "One abrupt interface between two stoichiometric slabs in vacuum, at 0 K, with the film strained to the substrate. Indices are on the axes of each space group's standard setting. Each crystal was relaxed beforehand in r²SCAN+rVV10 in VASP. The learned potential PET-MAD ranked its faces and endings, and with D3 chose the arrangement, and but for magnetic metals and some other magnets set the film's thinning and inner displacements and each slab's far face, which DFT holds as they are. r²SCAN+rVV10 in our DFT code (PAW, 480 eV, dipole correction) relaxed up to 6 Å on each side of the interface, and the same atoms of each slab alone, for up to three pairs of endings. The values are those of the pair with the highest work of separation less the cost of its two cuts, which is the potential's less what the bare slabs gain in DFT.", "check_against_measurements": {"summary": "The works were compared with published values for 30 pairs. The 6 pairs of solid elements, whose values rest on estimated surface energies, were 0.27 J/m² off (root mean square), but the 24 of a metal on a carbide, nitride or boride, mostly measured as liquid drops and then raised by 28% (the median by which the solid metals' calculated surface energies exceed their liquids' measured surface tensions), were 1.3 J/m² too high on average, and their differences hardly beat predicting none (1.15 against 1.26 J/m²). The work functions of 41 faces, nearly all of elements, were 0.31 eV off, and 0.11 eV too low on average. Works between other compounds, and the distance, are unchecked. About a fifth of the library was added after this comparison: most of its magnets, ordered alloys and semimetals, every crystal of over 24 atoms, and those with Pr, Nd or a noble gas.", "properties": {"work of separation": {"bar": "missed, with an error in a change of 1.18 J/m², against a bar of 0.45 and 1.44 for predicting no change", "least_change_taken_as_resolved": "1.45 J/m²"}, "contact potential": {"bar": "missed, with an error in a change of 0.41 eV, against a bar of 0.30 and 0.82 for predicting no change", "least_change_taken_as_resolved": "0.45 eV"}}}, "warnings": ["Nothing tests how far the two crystals would react in time, or whether this interface could be grown. Other faces, endings or oxygen contents can give very different values."], "substrate": {"formula": "RuAl", "space_group": "Pm-3m", "lattice_lengths_A": [2.979, 2.979, 2.979], "face": "(100)", "cells_in_the_ending": 1, "outer_planes_before_relaxing": "Ru, Al at 1.5 Å, Ru at 3.0 Å", "on_the_relaxed_bare_face": "each element's outermost atom lies at a depth of 0.0 Å for Ru and 1.4 Å for Al", "bare_work_function_eV": 4.45}, "film": {"formula": "Ni2B", "space_group": "I4/mcm", "lattice_lengths_A": [4.922, 4.922, 4.195], "face": "(110)", "cells_in_the_ending": 1, "outer_planes_before_relaxing": "Ni, B₂ at 0.6 Å, Ni at 1.1 Å, Ni₂ at 2.3 Å", "on_the_relaxed_bare_face": "each element's outermost atom lies at a depth of 0.0 Å for Ni and 0.5 Å for B", "note": "The lattice lengths are the unstrained crystal's, and the bare levels the strained film's.", "bare_work_function_eV": 4.79}, "fit": "3 cells of Ni₂B(110) on 5 of RuAl(100), with [001] along [011], in 44.4 Å² and 112 atoms; the film is strained by +0.9% and +0.4% in the plane and −0.3% along its normal", "values": {"work_of_separation_J_per_m2": 5.09, "shortest_distance_across_A": 2.2, "contact_potential_eV": 0.34}, "standard_errors": {}, "definitions": {"work_of_separation_J_per_m2": "The energy to part the interface into two relaxed slabs, with the film still strained.", "shortest_distance_across_A": "The shortest distance between an atom of the substrate and one of the film.", "contact_potential_eV": "The film's work function less the substrate's, on the bare faces that join."}, "search": ["the learned potential PET-MAD, with D3's dispersion, relaxed 32 placings of 4 pairs of endings, and has a work of separation of 5.29 J/m² for this one", "RuAl ends, before relaxing and in one cell of its face, in Ru, Al at 1.5 Å, Ru at 3.0 Å", "Ni₂B ends, before relaxing and in one cell of its face, in Ni, B₂ at 0.6 Å, Ni at 1.1 Å, Ni₂ at 2.3 Å"], "other_endings": ["in the same DFT with Ni₂B ending in Ni₂, Ni at 1.2 Å, B₂ at 1.7 Å, Ni at 2.3 Å, which ranks 0.43 J/m² behind: contact potential +0.31 eV and work of separation 4.67 J/m², with a bare work function of 4.76 eV for Ni₂B and Ni–Ru nearest across (its joined cell's furthest atom, of Ru, moved 0.33 Å)", "in the same DFT with RuAl ending in Al, Ru at 1.5 Å, Al at 3.0 Å and Ni₂B ending in Ni₂, Ni at 1.2 Å, B₂ at 1.7 Å, Ni at 2.3 Å, which ranks 1.45 J/m² behind: contact potential +1.55 eV and work of separation 3.73 J/m², with a bare work function of 3.21 eV for RuAl, a bare work function of 4.76 eV for Ni₂B and Ni–Al nearest across (its joined cell's furthest atom, of Ni, moved 0.31 Å)"], "bonding": "shortest distance across 2.20 Å (B–Ru, the film's atom first); contacts within 1.17 times their covalent radii and 0.7 Å of both atoms' shortest: B–Ru 18.0 per nm² at 2.20–2.36 Å, Ni–Ru 29.3 per nm² at 2.24–2.74 Å, Ni–Al 2.3 per nm² at 2.85 Å", "structure": {"cell_A": [[2.979, 2.979, 0.0], [-8.936, 5.957, 0.0], [0.0, 0.0, 38.4]], "symbols": "Al Ru Al Ru Al Ru Al Ru Al Ru Al Ru Al Ru Al Ru Al Ru Al Ru Al Ru Al Ru Al Ru Al Ru Al Ru Al Ru Al Ru Al Ru Al Ru Al Ru Ni Ni Ni B B Ni Ni Ni Ni B B Ni Ni Ni Ni B B Ni Ni Ni Ni B B Ni Ni Ni Ni B B Ni Ni Ni Ni B B Ni Ni Ni Ni B B Ni Ni Ni Ni B B Ni Ni Ni Ni B B Ni Ni Ni Ni B B Ni Ni Ni Ni B B Ni Ni Ni Ni B B Ni", "substrate_atoms": 40, "positions_from_the_learned_potential_A": [[-4.47, 7.45, 7.09], [-5.96, 5.96, 8.36], [-4.47, 7.45, 9.92], [-5.96, 5.96, 11.37], [-4.47, 7.45, 12.85], [-5.96, 5.96, 14.4], [-4.47, 7.45, 15.95], [-5.98, 5.97, 17.42], [-1.49, 4.47, 7.09], [-2.98, 2.98, 8.36], [-1.49, 4.47, 9.92], [-2.98, 2.98, 11.37], [-1.51, 4.49, 12.82], [-2.98, 2.98, 14.29], [-1.58, 4.56, 15.61], [-2.72, 2.72, 17.17], [-4.47, 4.47, 7.09], [-2.98, 5.96, 8.36], [-4.47, 4.47, 9.92], [-2.98, 5.96, 11.37], [-4.49, 4.49, 12.86], [-3.03, 6.0, 14.36], [-4.46, 4.46, 15.9], [-2.91, 5.89, 17.48], [1.49, 1.49, 7.09], [-5.96, 8.93, 8.36], [-7.45, 7.45, 9.92], [-5.96, 8.94, 11.37], [-7.43, 7.43, 12.86], [-5.91, 8.89, 14.36], [1.48, 1.5, 15.89], [-0.07, 0.07, 17.48], [-1.49, 1.49, 7.09], [0.0, 2.98, 8.36], [-1.49, 1.49, 9.92], [0.0, 2.98, 11.37], [-1.47, 1.47, 12.82], [0.0, 2.97, 14.29], [-1.4, 1.4, 15.61], [-0.26, 3.23, 17.17], [-0.15, 0.15, 31.31], [-1.82, 1.82, 31.31], [-3.47, 3.47, 30.38], [0.0, 4.46, 29.72], [-1.49, 2.97, 29.72], [-0.99, 0.99, 29.12], [-2.64, 2.64, 27.99], [-4.31, 4.31, 27.99], [-0.99, 0.99, 26.81], [-1.49, 2.97, 26.25], [0.0, 4.46, 26.25], [-3.47, 3.47, 25.69], [-0.15, 0.15, 24.52], [-1.83, 1.82, 24.52], [-3.45, 3.45, 23.33], [0.0, 4.46, 22.73], [-1.49, 2.97, 22.73], [-1.0, 0.99, 22.19], [-2.63, 2.63, 20.97], [-4.34, 4.33, 21.13], [-1.06, 1.06, 19.82], [-1.49, 2.98, 19.1], [-0.0, 4.46, 19.1], [-3.71, 3.7, 18.92], [-5.12, 5.11, 31.31], [-6.79, 6.79, 31.31], [0.5, 2.48, 30.38], [-7.94, 6.45, 29.72], [-6.45, 7.94, 29.72], [-5.95, 5.95, 29.12], [1.34, 1.64, 27.99], [-0.34, 3.31, 27.99], [-5.96, 5.95, 26.81], [-6.45, 7.94, 26.25], [-7.94, 6.45, 26.25], [0.5, 2.48, 25.69], [-5.11, 5.11, 24.52], [-6.79, 6.79, 24.52], [0.48, 2.5, 23.33], [-7.96, 6.45, 22.81], [-6.45, 7.95, 22.81], [-5.96, 5.95, 22.29], [1.36, 1.61, 21.12], [-0.33, 3.31, 20.96], [-5.95, 5.94, 19.99], [-6.33, 7.92, 19.34], [-7.92, 6.32, 19.34], [0.74, 2.23, 18.91], [-1.14, 4.12, 31.31], [-2.82, 5.8, 31.31], [-4.46, 7.44, 30.38], [-3.97, 5.46, 29.72], [-5.46, 3.97, 29.72], [-1.98, 4.96, 29.12], [-3.63, 6.61, 27.99], [-5.3, 8.28, 27.99], [-1.98, 4.96, 26.81], [-5.46, 3.97, 26.25], [-3.97, 5.46, 26.25], [-4.47, 7.44, 25.69], [-1.14, 4.12, 24.52], [-2.82, 5.8, 24.52], [-4.46, 7.44, 23.37], [-3.96, 5.45, 22.81], [-5.45, 3.95, 22.81], [-1.97, 4.95, 22.2], [-3.64, 6.61, 21.12], [-5.29, 8.26, 21.11], [-1.92, 4.89, 19.84], [-5.58, 3.97, 19.35], [-3.98, 5.57, 19.35], [-4.46, 7.44, 18.79]], "relaxed_positions_A": [[-4.47, 7.45, 7.09], [-5.96, 5.96, 8.36], [-4.47, 7.45, 9.92], [-5.96, 5.96, 11.37], [-4.47, 7.45, 12.83], [-5.96, 5.96, 14.42], [-4.47, 7.44, 16.0], [-5.97, 5.97, 17.45], [-1.49, 4.47, 7.09], [-2.98, 2.98, 8.36], [-1.49, 4.47, 9.92], [-2.98, 2.98, 11.37], [-1.51, 4.49, 12.84], [-2.99, 2.98, 14.31], [-1.6, 4.57, 15.62], [-2.72, 2.7, 17.17], [-4.47, 4.47, 7.09], [-2.98, 5.96, 8.36], [-4.47, 4.47, 9.92], [-2.98, 5.96, 11.37], [-4.48, 4.49, 12.86], [-3.04, 6.02, 14.37], [-4.46, 4.46, 15.94], [-2.91, 5.89, 17.49], [1.49, 1.49, 7.09], [-5.96, 8.93, 8.36], [-7.45, 7.45, 9.92], [-5.96, 8.94, 11.37], [-7.43, 7.43, 12.86], [-5.89, 8.87, 14.37], [1.48, 1.5, 15.93], [-0.07, 0.06, 17.49], [-1.49, 1.49, 7.09], [0.0, 2.98, 8.36], [-1.49, 1.49, 9.92], [0.0, 2.98, 11.37], [-1.47, 1.47, 12.84], [0.01, 2.97, 14.31], [-1.38, 1.39, 15.62], [-0.26, 3.25, 17.17], [-0.15, 0.15, 31.34], [-1.82, 1.82, 31.34], [-3.47, 3.47, 30.41], [0.01, 4.46, 29.75], [-1.48, 2.97, 29.75], [-0.99, 0.99, 29.15], [-2.63, 2.63, 28.02], [-4.3, 4.3, 28.02], [-0.99, 0.98, 26.85], [-1.48, 2.97, 26.28], [0.0, 4.46, 26.29], [-3.47, 3.47, 25.72], [-0.15, 0.15, 24.55], [-1.83, 1.82, 24.55], [-3.45, 3.45, 23.37], [0.01, 4.46, 22.77], [-1.48, 2.97, 22.77], [-1.0, 1.0, 22.21], [-2.64, 2.63, 21.01], [-4.33, 4.33, 21.15], [-1.04, 1.04, 19.84], [-1.49, 2.97, 19.15], [0.01, 4.46, 19.17], [-3.69, 3.69, 18.93], [-5.11, 5.11, 31.34], [-6.79, 6.79, 31.34], [0.5, 2.47, 30.41], [-7.94, 6.45, 29.75], [-6.45, 7.94, 29.75], [-5.95, 5.95, 29.15], [1.34, 1.64, 28.02], [-0.33, 3.31, 28.02], [-5.95, 5.95, 26.85], [-6.45, 7.94, 26.28], [-7.94, 6.45, 26.29], [0.5, 2.47, 25.72], [-5.11, 5.11, 24.55], [-6.79, 6.79, 24.55], [0.48, 2.5, 23.37], [-7.95, 6.46, 22.84], [-6.46, 7.94, 22.84], [-5.95, 5.95, 22.32], [1.36, 1.62, 21.14], [-0.33, 3.31, 21.01], [-5.95, 5.95, 20.01], [-6.35, 7.9, 19.37], [-7.9, 6.34, 19.38], [0.71, 2.26, 18.93], [-1.14, 4.12, 31.34], [-2.82, 5.79, 31.34], [-4.46, 7.44, 30.41], [-3.97, 5.45, 29.75], [-5.46, 3.97, 29.75], [-1.98, 4.96, 29.15], [-3.63, 6.61, 28.02], [-5.3, 8.28, 28.02], [-1.98, 4.96, 26.85], [-5.46, 3.96, 26.28], [-3.97, 5.45, 26.29], [-4.46, 7.44, 25.72], [-1.14, 4.12, 24.55], [-2.82, 5.8, 24.55], [-4.46, 7.44, 23.41], [-3.96, 5.44, 22.84], [-5.45, 3.96, 22.84], [-1.97, 4.95, 22.21], [-3.63, 6.61, 21.14], [-5.29, 8.27, 21.14], [-1.92, 4.9, 19.84], [-5.56, 3.99, 19.39], [-3.99, 5.56, 19.39], [-4.46, 7.44, 18.85]], "largest_force_eV_per_A": 0.017}, "run_times": ["structure search with the learned potential PET-MAD and D3 (112 atoms): 189 s on 16 vCPUs (AMD EPYC).", "r²SCAN+rVV10 relaxation of a slab in our DFT code, 7 runs (40 to 112 atoms): 58 to 524 s each on 16 vCPUs (Intel Xeon).", "r²SCAN+rVV10 single point of a slab in our DFT code, 7 runs (40 to 112 atoms): 61 to 486 s each on 16 vCPUs (AMD EPYC, Intel Xeon)."]}